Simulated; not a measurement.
{"formula": "ScTiRh2", "space_group": "P4/mmm", "property": "plasma frequency and Fermi velocity", "method": {"name": "r²SCAN", "program": "The DFT code and BoltzTraP2 26.3.1", "known_error": "In our tests on 28 metals, its plasma frequencies missed the measured ones by 13% in the median and were mostly too high, most of all in the magnets Fe and FeSn, at 1.7 and 2.6 times the measured."}, "notes": ["BoltzTraP2 interpolated the bands from 315 irreducible k-points. The sums over the Fermi surface are at 300 K, without spin–orbit coupling. The plasma frequency is Drude's, unscreened. All electrons are taken to have one mean free path λ, which isn't calculated. Correlations that make electrons heavier are left out."], "values": {"plasma_frequency_eV": 5.15, "rms_fermi_velocity_1e5_m_per_s": 4.15, "resistivity_times_mean_free_path_1e-16_ohm_m2": 8.29, "lowest_plasma_frequency_eV": 4.26, "highest_plasma_frequency_eV": 5.54, "resistivity_times_mean_free_path_along_best_axis_1e-16_ohm_m2": 7.13, "resistivity_times_mean_free_path_along_worst_axis_1e-16_ohm_m2": 12.3}, "structure": {"cell": {"a": 4.501, "c": 3.083}, "sites": [["Sc", "1a", 0, 0, 0], ["Ti", "1c", 0.5, 0.5, 0], ["Rh", "2e", 0, 0.5, 0.5]], "relaxed_in": "r²SCAN", "starting_structure": "a calculated one from the Alexandria database"}, "ground_state": {"method": "r²SCAN", "program": "dft", "energy_above_hull_meV_per_atom": 47, "magnetic_order": "none"}, "notes_on_the_results": {"notes": ["The plasma frequency is 5.54 eV in the ab plane and 4.26 along c, with a root mean square of 5.15. On their own k-mesh, these sums have 0.92 states per eV and atom at the Fermi level.", "The resistivity times λ is 7.13 × 10⁻¹⁶ Ω m² in the ab plane and 12.3 along c, with a harmonic mean of 8.29."]}, "run_times": {"this_property": ["r²SCAN single point with band energies, 3 runs (4 atoms, 648 k-points): from 9 s (bands at 125 k-points) to 13 s (bands at 315 k-points) on 4 vCPUs (Intel Xeon), summing to 31 s.", "BoltzTraP2, band interpolation and Boltzmann transport, 2 runs (4 atoms, 7 bands): 7 s (125 irreducible k-points) and 7 s (315 irreducible k-points) on 4 vCPUs (AMD EPYC).", "Together these used 3.0 vCPU-minutes."]}}